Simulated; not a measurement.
{"formula": "Pb2MnSnCl8", "space_group": "P2/m", "property": "magnetic ordering temperature, exchange couplings and magnons", "method": {"name": "r²SCAN+U+rVV10 (U = 1.7 eV on Mn) fit to collinear orders' energies, with a classical Monte Carlo", "program": "The DFT code and UppASD 6.0.2", "known_error": "On oxides and fluorides with a U it was mostly too low, and came within a quarter of the measured ordering temperature for 7 of 9 in our first test but only 1 of 11 in a second, where it gave 0.1 to 2 times the measured one, and it was far too high for a ferromagnetic iodide."}, "notes": ["These values belong to the calculated collinear order, which may well not be the real one, and another order would have others.", "The couplings are from the energies of collinear orders, with the relaxed crystal held. 14 runs were made, in cells of up to 24 atoms. The k-meshes have 16 to 27 points.", "The Curie–Weiss temperature is much rougher than an ordering temperature, and can have the wrong sign where couplings compete.", "A coupling's neighbours are the number of such pairs that an atom of its first site has, on average.", "With the same couplings, quantum spins S would have mean-field and Curie–Weiss temperatures (S + 1)/S times as large as these classical ones.", "With a U the couplings and magnons may still be too strong. Classical spins order too low, which can hide that in the temperature.", "The values leave out spin–orbit coupling.", "The remaining notes are on the crystal's structure and ground state.", "In our tests on five chlorides and bromides, the gap in r²SCAN with a U was up to 1.5 eV too narrow.", "With spin–orbit coupling a gap in r²SCAN+U+rVV10 is usually too narrow, so it needn't be nearer the real one than the gap without.", "r²SCAN+U+rVV10 can choose the wrong magnetic order, or give one to a crystal that really has none."], "caution": "Some of these results are doubtful; see the notes after them.", "structure": {"cell": {"a": 6.292, "b": 8.342, "c": 6.545, "beta": 90.14}, "sites": [["Pb", "2i", 0, 0.2383, 0], ["Mn", "1g", 0.5, 0, 0.5], ["Sn", "1h", 0.5, 0.5, 0.5], ["Cl", "2m", 0.2769, 0, 0.824], ["Cl", "2n", 0.2519, 0.5, 0.8543], ["Cl", "4o", 0.267, 0.2267, 0.3605]], "relaxed_in": "r²SCAN+U+rVV10 (U = 1.7 eV on Mn)", "starting_structure": "a calculated one from the Alexandria database"}, "values": {"neel_temperature_K": null, "mean_field_temperature_K": null, "curie_weiss_temperature_K": -4.9, "model_keeps_the_order": null, "magnon_bandwidth_meV": null, "mean_spins_with_what_they_induce_μB": {"Mn": 5.0}, "chief_couplings": [{"pair": "Mn–Mn", "distance_Å": 6.29, "neighbours": 2, "spins": "opposed", "J_meV": -0.18}, {"pair": "Mn–Mn", "distance_Å": 6.54, "neighbours": 2, "spins": "parallel", "J_meV": -0.12}, {"pair": "Mn–Mn", "distance_Å": 8.34, "neighbours": 2, "spins": "opposed", "J_meV": -0.13}, {"pair": "Mn–Mn", "distance_Å": 9.07, "neighbours": 2, "spins": "opposed", "J_meV": -0.21}]}, "ground_state": {"method": "r²SCAN+U+rVV10", "program": "dft", "energy_above_hull_meV_per_atom": 70, "magnetic_order": "antiferromagnetic"}, "notes_on_the_results": {"notes": ["They are fitted to E = −Σ J e·e over pairs of unit vectors, so a positive J favours parallel spins. There are 4 couplings, out to 9.1 Å, which take in those of longer bonds. The fit misses the energies by 0.02 meV per spin, where those energies span 1.0 meV per spin. So large a misfit could hide weak couplings that matter, so the results are rough.", "All of one atom's couplings add up to: Mn +0.80 meV. In such a sum each counts as positive where it favours this order. In the model, parallel spins lie 1.0 meV per spin above this order, with the structure held.", "Cooled in UppASD, the model ends in a spiral or canted state, 0.01 meV per spin below this order. That gain is 2.0% of the cooled state's energy. In that state the Mn–Mn pairs at 6.29 Å that are opposed in this order have a mean cosine of −0.77, and the Mn–Mn pairs at 6.54 Å that are parallel in this order have a mean cosine of +0.31. The gain is under twice what the fit misses its own energies by, so it doesn't show which state is really lower.", "In a classical Monte Carlo (UppASD) the cooled state orders at 1.7 K, against 3.1 K in mean field. Since that state isn't the collinear order that was calculated, neither of its temperatures is given as a value. The order's stiffness depends on distant couplings, which stand in for all longer ones, so the Monte Carlo's figure is rough."]}, "run_times": {"this_property": ["r²SCAN+U+rVV10 single point, 14 runs (24 atoms, spin-polarised): from 10 s to 26 s (both of those: 3×3×3 k-mesh) on 16 vCPUs (Intel Xeon), summing to 4.0 min.", "UppASD, classical Heisenberg Monte Carlo temperature scan with the model's ground state (2 spins and 8 couplings per cell, supercells of some thousands of spins): 80 s on 16 vCPUs (AMD EPYC).", "Together these used 86 vCPU-minutes."]}}